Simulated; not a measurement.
{"formula": "GeAt4O12", "space_group": "P-1", "property": "point defect", "of": {"defect": "Ni on At's site", "site": ["At", "2i", 0.0113, 0.7181, 0.3345]}, "method": {"name": "HSE06 supercell at one k-point, with the atoms held where r²SCAN left them after a search in PBEsol, and corrected for its size", "program": "VASP 6.6.1, with our DFT code for the band gap and the permittivities, and pydefect 0.10.1 for the correction", "known_error": "Twelve levels of V to Ni in five semiconductors, none an oxide or halide, lay 0.2 eV too near the valence band on average and up to 0.75."}, "notes": ["Where Ni has a partly filled d or f shell, its levels are less sure, since its structures and spins come from semilocal functionals, and a hybrid too can misplace such a shell.", "Only the nearest neighbours are listed, so longer bonds may be left out.", "The remaining notes are on the crystal's structure and ground state.", "Nearly all the compounds of At from which the hull is built are copies of like elements' compounds, so a missing competing phase is likelier than usual.", "Spin–orbit coupling, left out unless a result names it, is strong in At. In our r²SCAN tests it raised four astatides' formation energies by 0.2 eV per At atom, lowered KAtF₄'s by as much, and narrowed the astatides' gaps by up to 0.9 eV.", "The gap in r²SCAN is typically 20 to 30% too narrow, by our tests.", "With spin–orbit coupling a gap in r²SCAN is usually too narrow, so it needn't be nearer the real one than the gap without."], "caution": "Some of these results are doubtful; see the notes after them.", "values": {"host_band_gap_eV": 3.3, "stable_charges": [1, 0, -3, -4], "transition_levels": [{"charges": "+1/0", "above_valence_band_eV": 0.68, "below_conduction_band_eV": 2.62}, {"charges": "0/-3", "above_valence_band_eV": 1.56, "below_conduction_band_eV": 1.74}, {"charges": "-3/-4", "above_valence_band_eV": 2.89, "below_conduction_band_eV": 0.42}]}, "structure": {"cell": {"a": 5.065, "b": 6.019, "c": 8.132, "alpha": 88.39, "beta": 87.1, "gamma": 89.83}, "sites": [["Ge", "1a", 0, 0, 0], ["At", "2i", 0.0113, 0.7181, 0.3345], ["At", "2i", 0.4894, 0.7794, 0.728], ["O", "2i", 0.1593, 0.2391, 0.8773], ["O", "2i", 0.1894, 0.0426, 0.1934], ["O", "2i", 0.179, 0.5712, 0.6087], ["O", "2i", 0.2694, 0.1092, 0.5484], ["O", "2i", 0.2723, 0.8001, 0.9319], ["O", "2i", 0.3437, 0.4954, 0.2167]], "relaxed_in": "r²SCAN", "starting_structure": "a guess, made by putting other elements into another crystal's structure, with its cell estimated from like compounds, by learned potentials and a fit to DFT's volumes"}, "ground_state": {"method": "r²SCAN", "program": "our DFT code", "energy_above_hull_meV_per_atom": 58, "magnetic_order": "none"}, "notes_on_the_results": {"notes": ["Charges from +3 to −4 were calculated, in a supercell of 68 atoms whose images lie 10.1 Å apart. There, at one mean-value k-point, away from Γ, VASP relaxed 44 defect structures with PBEsol, and then, with r²SCAN, the best at each charge that the defect held. A relaxation stops, often at its first step in the second functional, once it is predicted to gain under 4 meV more in the first or 8 meV in the second, and that gain is counted. One that runs out of steps may have up to 50 meV left. The size correction (after Kumagai and Oba) uses a static permittivity of 14 to 34 by axis. Of two sites it is on the one that is lowest at a charge of −3, by 0.49 eV in PBEsol. Its other charges were started only there, and on another site its levels may differ.", "VASP then ran HSE06 on six of the defect's structures and on the perfect cell, with the atoms held. Those are the states that were stable in r²SCAN or might become so, with any other spin that lay lowest in PBEsol but that neither of the two could hold, and the hybrid hasn't tested any other charge. The valence-band top is the perfect cell's highest level, moved by r²SCAN's step from its k-point to the true top, and the gap of 3.3 eV is HSE06's by our DFT code. These values leave out spin–orbit coupling, which narrows the ground state's gap by 0.44 eV.", "As the Fermi level rises through the gap, the defect's charge goes from +1 to 0, then −3, then −4. (+1/0) lies 0.68 eV above the valence-band top and 2.62 eV below the conduction-band bottom. (0/−3) lies 1.56 eV above the valence-band top and 1.74 eV below the conduction-band bottom. It takes more than one electron at once (negative U), and there the charge −1 lies 0.41 eV higher and −2 lies 0.12 eV higher. (−3/−4) lies 2.89 eV above the valence-band top and 0.42 eV below the conduction-band bottom.", "Counting from the valence-band top, the study from r²SCAN's energies, in the same gap, has (+1/0) at 0.80 eV; (0/−2) at 1.45 eV; (−2/−3) at 1.93 eV; (−3/−4) at 2.74 eV.", "At a charge of −3, with two unpaired electrons and 89% of the atoms' spin on one Ni, it has 5 O at 1.97 to 2.59 Å, where At had 5 O at 1.98 to 2.39 Å, and lies 0.3 Å off the site. At a charge of −4, with one unpaired electron and 61% of the atoms' spin on one Ni, it has 5 O at 1.97 to 2.42 Å, where At had 5 O at 1.98 to 2.39 Å, and lies 0.3 Å off the site, and 2 O atoms have moved 0.5 to 0.7 Å towards the defect's site. At a charge of 0, with one unpaired electron and 69% of the atoms' spin on one Ni, it has 5 O at 1.85 to 2.06 Å, where At had 5 O at 1.98 to 2.39 Å (of which 1 O is now 2.69 Å away), and lies 0.6 Å off the site, and one O atom has moved 1.2 Å off its site, and two O have formed a bond of 1.41 Å. At a charge of +1, with two unpaired electrons and 89% of the atoms' spin on one Ni and two O, it has 5 O at 1.82 to 1.95 Å, where At had 5 O at 1.98 to 2.39 Å (of which 1 O is now 3.01 Å away), and lies 0.7 Å off the site, and one O atom has moved 1.0 Å off its site, and two O have formed a bond of 1.30 Å.", "At a charge of −1, HSE06 leaves a force of 1.5 eV/Å, net of any in the perfect cell, on an atom of a localised state that misses being stable by 0.41 eV, so that state might gain up to some tenths of an eV by relaxing.", "In r²SCAN another spin lay about as low at a charge of −4. The hybrid may not have been run with that spin, so such a charge may be more stable than it seems here.", "In the study in r²SCAN, the last electron at a charge of −4 is bound hardly more deeply, if at all, than one that traps itself in the perfect crystal, which gains 0.60 eV with its self-interaction avoided. So it may belong or pass to the host, and that charge may not be stable. HSE06 often makes so wide a gap too narrow, by a few tenths of an eV or, in the widest, by over 2 eV, so levels may lie further from one edge or both than is given, and one just inside the true gap may be missed."]}, "run_times": {"this_property": ["Our DFT code, r²SCAN single point (17 atoms, 40 k-points): 19 s on 4 vCPUs (Intel Xeon).", "Our DFT code, HSE06 single point with band energies (17 atoms, 40 k-points, bands at 2 k-points): 2.3 min on 16 vCPUs (Intel Xeon).", "Our DFT code, r²SCAN single point with band energies (17 atoms, 80 k-points, bands at 4 k-points): 17 s on 16 vCPUs (Intel Xeon).", "Our DFT code, r²SCAN DFPT Γ-point phonons, permittivity and Born charges with their ground state (17 atoms, 72 k-points, 384-point k-mesh for the field's response in a reduced basis): 45 min on 16 vCPUs (Intel Xeon).", "pydefect, finite-size charge corrections, 55 runs: 1 to 4 s each on 4 vCPUs, summing to 2.2 min.", "Its runs, timed or not, include those on the perfect crystal, and the semilocal search for the defect's structures."]}}